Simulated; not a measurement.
{"formula": "VS2", "space_group": "P6_3mc", "property": "magnetic moments under pressure", "method": {"name": "r²SCAN+rVV10, from cells of slightly less and more volume with the shape and atoms relaxed, at 0 K", "program": "dft", "known_error": "In our tests of r²SCAN on three strongly magnetic metals, the net moment's fall with pressure was within 12% of the measured one in two of them, but three times too small in YFe₂, and in 29 crystals whose d ln m/d ln V was 1 or more, another meta-GGA found no magnetic order in half, and typically differed by a factor of two in the rest."}, "notes": ["Its molecules, chains or layers are only weakly bound to one another, so the modulus, and any slope per GPa, is rough.", "The remaining notes are on the crystal's structure and ground state.", "r²SCAN+rVV10 can give a metal moments that are too large, or that the real one lacks, and can choose the wrong order."], "caution": "The crystal's structure or ground state is in some doubt; see the notes after the results.", "structure": {"cell": {"a": 3.253, "c": 11.69}, "sites": [["V", "2b", "1/3", "2/3", 0], ["S", "2a", 0, 0, 0.122], ["S", "2b", "1/3", "2/3", 0.3783]], "relaxed_in": "r²SCAN+rVV10", "starting_structure": "a calculated one from the Alexandria database"}, "values": {"log_moment_slope_with_log_volume": 0.56, "hydrostatic_bulk_modulus_GPa": 35.7}, "ground_state": {"method": "r²SCAN+rVV10", "program": "dft", "energy_above_hull_meV_per_atom": 30, "magnetic_order": "ferromagnetic", "kind_of_order_is_decided_in_this_method": false}, "notes_on_the_results": {"notes": ["With 2% less and more volume (steps of 0.02 in ln V), and the shape and atoms relaxed, in the same magnetic order, the pressure changes by +0.78 and −0.65 GPa, which is a bulk modulus of 35.7 GPa. Each 1% of volume changes a by 0.14% and c by 0.71%.", "The integral of the spin density's size, which is 0.52 μB per atom, changes by −1.32% when squeezed and by +0.91% when stretched, so d ln m/d ln V is 0.56. The net moment changes by −0.004 and +0.001 μB per formula unit.", "The remaining notes are on the crystal's structure and ground state.", "The crystal's relaxation began in space group Cmc2_1 with 6 atoms in the primitive cell, and ended within 0.03 Å of the higher symmetry of space group P6_3mc.", "Another structure of this formula, one from the Materials Project in space group P6_3/mmc, lies 16 meV per atom below the crystal.", "The magnetic order is undecided, since the lowest states are too close to rank with confidence.", "The V ions lie on a symmetry axis and, by a rough count from the net moment, may have their d level partly filled, and no run started from a Jahn–Teller distortion that alternates from ion to ion. So r²SCAN+rVV10 could have missed a gap that needs such a distortion, or an order of the orbitals or charges.", "The ground state's bands, in r²SCAN+rVV10, touch or overlap only slightly, and that functional can close a real gap."]}, "run_times": {"this_property": ["r²SCAN+rVV10 relaxation in a fixed cell, 7 runs (6 atoms, 1,125 k-points, spin-polarised): from 7 s (1 step) to 25 s (3 steps) on 16 vCPUs, summing to 89 s."]}}